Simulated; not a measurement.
{"formula": "Y5ScAu6", "space_group": "Immm", "property": "optical response and colour of a metal", "method": {"name": "r²SCAN", "program": "dft", "known_error": "In our tests on 21 metals, its reflectance near 633 nm missed the measured one by 4 percentage points in the median, but by 19 to 28 in copper, TiN and AuAl₂, and in an earlier test by 38 in VN."}, "notes": ["The spectrum is that of independent particles, without local fields or spin–orbit coupling. The free electrons' damping isn't calculated, but taken as 0.1 eV. The transitions between bands are smeared by 0.1 eV, and their lifetimes, which would smooth peaks and dips, are left out.", "A reflectance is a flat surface's at normal incidence, and the colour is that of its mirror reflection in daylight. They and ε are means over polarisations. The film is free-standing and has that mean ε, and the sunlight is AM1.5G. The sphere is far smaller than the wavelength, and a value for a range is a mean over photon energy. The dip is the lowest clear local minimum from 390 to 750 nm, and its place is only rough.", "r²SCAN puts the filled d bands of Au too high, so any transitions from them begin too low, in a true metal by some tenths of an eV.", "The lowest plasmon is taken as the first energy at which ε₁ rises through zero with an ε₂ under 2, or under 5 if that zero is sharp. The strongest peak of energy loss can lie far higher. Over 8 eV ε₁ often grazes zero, so the plasmon can be many eV wide, and another zero could have counted. Its energy hasn't been tested against measurement."], "values": {"unscreened_plasma_energy_of_free_electrons_eV": 4.6, "least_unscreened_plasma_energy_over_polarisations_eV": 4.55, "polarisation_of_plasmon_and_onset": "none, as they are those of the mean ε", "lowest_plasmon_eV": 12.06, "interband_onset_eV": null, "reflectance_percent": {"450 nm": 29, "550 nm": 40, "633 nm": 49, "650 nm": 51}, "permittivity_at_633_nm": {"ε1": -3.3, "ε2": 6.9}, "dip_in_reflectance": {"wavelength_nm": 440, "reflectance_percent": 29}, "interband_ε2": {"0.5 eV": 65, "0.75 eV": 48, "1 eV": 25, "1.25 eV": 11, "1.5 eV": 6.8, "2 eV": 6.7, "3 eV": 6.5, "5 eV": 6.4}, "plasmonic_quality_−ε1/ε2_at_633_nm": 0.47, "colour_CIELAB": {"L*": 70, "a*": 5, "b*": 14, "C*": 15}, "sunlight_absorbed_by_an_opaque_piece_percent": 39, "daylight_through_a_10_nm_film_percent": 52, "width_of_hyperbolic_range_eV": 0.0, "absorption_of_a_small_sphere_in_water_um2_per_um3": {"400 to 700 nm": 29, "700 to 1350 nm": 7.1}, "mean_interband_ε2_from_800_to_2500_nm": 29}, "structure": {"cell": {"a": 5.016, "b": 7.115, "c": 15.065}, "sites": [["Y", "2a", 0, 0, 0], ["Y", "4i", 0, 0, 0.3304], ["Y", "4j", 0.5, 0, 0.1648], ["Sc", "2d", 0.5, 0, 0.5], ["Au", "4h", 0, 0.2297, 0.5], ["Au", "8l", 0, 0.2616, 0.1598]], "relaxed_in": "r²SCAN", "starting_structure": "a calculated one from the Alexandria database"}, "ground_state": {"method": "r²SCAN", "program": "dft", "energy_above_hull_meV_per_atom": 43, "magnetic_order": "none"}, "notes_on_the_results": {"notes": ["The mean ε₁ first rises through zero at 2.45 eV, but with an ε₂ of 6.3 that is too damped to count as a plasmon. The lowest zero that is sharp, or has little loss, is the plasmon at 12.06 eV.", "Up to 8 eV, the mean ε₂ of the transitions between bands has local peaks of 9.3 at 3.9 eV and 8.2 at 6.0 eV. It is already over 1 at 0.3 eV, the lowest energy that is looked at, so no onset is given. A clear window, in which it stays under 1 just above the plasmon, is looked for only where the plasmon lies under 5 eV.", "Between 0.5 and 5 eV, a small sphere of it in water absorbs with its most prominent peak at 2.21 eV, where its cross-section for each volume is 32 μm² per μm³ and ε is −1.5 + 6.5i for the polarisation that absorbs most. By 5 eV that cross-section has risen further, to 58. The sphere's plasmon needs ε₁ near −3.5 and a small ε₂.", "From 5.84 eV to 6.02 eV, ε₁ is negative for one polarisation and positive for another. But to count as hyperbolic it has to be larger in size than ε₂ in both, and no such range is 0.05 eV wide. Within that stretch it comes nearest at 5.92 eV, where ε is 0.84 + 8.4i along a, −0.27 + 7.9i along b and 0.53 + 8.2i along c."]}, "run_times": {"this_property": ["r²SCAN single point with independent-particle optics (12 atoms, 240 k-points, 120-point k-mesh for the optics, 198 bands, k·p interpolation between the k-points): 2.1 min on 4 vCPUs (AMD EPYC)."]}}